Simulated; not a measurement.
{"formula": "TlHPO3", "space_group": "P2_1/c", "property": "Seebeck coefficient against doping and temperature", "of": {"carriers": "electrons"}, "method": {"name": "Boltzmann equation at a constant relaxation time, on r²SCAN's bands with spin–orbit coupling", "program": "The DFT code and BoltzTraP2 26.3.1", "known_error": "In our only tests with gaps over 1 eV in r²SCAN, on three oxides and TiCoSb, whose gaps reach 2.2 eV, it fell short of all 14 measured coefficients, typically by a third. Our checks add no k-points between the lines that a note describes, so a value can occasionally be off by several times what they show, above all where many bands cross near an edge, as in a supercell."}, "notes": ["Each mass is that of one parabolic band with as many electrons and the same conductivity or Seebeck coefficient.", "The values without an axis are for grains of all orientations side by side. In so low a symmetry the axes are the conductivity's principal ones, which are found anew at each doping and temperature.", "While one sign of carrier conducts, the coefficient depends on how the relaxation time changes with energy, and not on its length. The second set of values has scattering in proportion to the density of states, which in doped crystals missed measurements by more, nearly always falling short, and sometimes had the wrong sign.", "The highest power factor is sought among the dopings of 10¹⁷ to 10²¹ per cm³ that give the coefficient the carriers' own sign, and leave the Fermi level within 0.5 eV of the gap.", "Doping only moves the Fermi level in the static crystal's bands, which is crude at 10²¹ per cm³. Phonon drag and polarons are left out, and whether the crystal can be so doped or so heated isn't calculated.", "The remaining notes are on the crystal's structure and ground state.", "The gap in r²SCAN is typically 20 to 30% too narrow, by our tests.", "With spin–orbit coupling a gap in r²SCAN is usually too narrow, so it needn't be nearer the real one than the gap without."], "structure": {"cell": {"a": 5.602, "b": 8.443, "c": 7.788, "beta": 95.3}, "sites": [["Tl", "4e", 0.0299, 0.2428, 0.0932], ["H", "4e", 0.4506, 0.6466, 0.693], ["P", "4e", 0.4789, 0.5508, 0.127], ["O", "4e", 0.2184, 0.5407, 0.1604], ["O", "4e", 0.3578, 0.5553, 0.741], ["O", "4e", 0.4075, 0.2146, 0.3706]], "relaxed_in": "r²SCAN", "starting_structure": "a calculated one from the Materials Project"}, "values": {"net_doping_per_cm3": [1e+18, 1e+19, 1e+20, 1e+21], "seebeck_coefficient_microvolt_per_K": {"300 K": [-578, -381, -196, -59], "600 K": [-672, -474, -279, -107], "900 K": [-720, -522, -325, -140]}, "seebeck_coefficient_with_scattering_by_density_of_states_microvolt_per_K": {"300 K": [-505, -310, -138, -42], "600 K": [-614, -417, -227, -82], "900 K": [-676, -478, -283, -116]}, "seebeck_coefficient_by_axis_microvolt_per_K": {"best conducting": {"300 K": [-581, -384, -200, -67], "600 K": [-681, -483, -288, -115], "900 K": [-729, -531, -334, -147]}, "second": {"300 K": [-556, -360, -171, 9], "600 K": [-622, -423, -226, -104], "900 K": [-660, -462, -264, -130]}, "third": {"300 K": [-607, -409, -216, null], "600 K": [-682, -483, -286, -38], "900 K": [-719, -521, -323, -79]}}, "conductivity_over_relaxation_time_1e18_per_ohm_m_s": {"300 K": [0.032, 0.32, 3.1, 24], "600 K": [0.028, 0.27, 2.7, 23], "900 K": [0.025, 0.25, 2.4, 22]}, "conductivity_over_relaxation_time_by_axis_1e18_per_ohm_m_s": {"best conducting": {"300 K": [0.07, 0.7, 6.7, 59], "600 K": [0.063, 0.63, 6.2, 57], "900 K": [0.059, 0.59, 5.8, 55]}, "second": {"300 K": [0.02, 0.19, 1.8, 6.8], "600 K": [0.013, 0.12, 1.2, 6.3], "900 K": [0.0086, 0.086, 0.81, 5.7]}, "third": {"300 K": [0.0071, 0.072, 0.75, 6.7], "600 K": [0.0071, 0.071, 0.71, 5.7], "900 K": [0.0065, 0.065, 0.64, 4.9]}}, "fermi_level_above_the_conduction_band_bottom_eV": {"300 K": [-0.1, -0.04, 0.02, 0.16], "600 K": [-0.27, -0.16, -0.03, 0.15], "900 K": [-0.47, -0.29, -0.1, 0.13]}, "conductivity_mass_in_electron_masses": {"300 K": [0.87, 0.88, 0.92, 1.2], "600 K": [1.0, 1.0, 1.0, 1.2], "900 K": [1.1, 1.1, 1.2, 1.3]}, "seebeck_mass_in_electron_masses": {"300 K": [1.9, 1.9, 2.0, 2.0], "600 K": [2.0, 2.0, 2.0, 2.0], "900 K": [1.9, 1.9, 1.9, 1.8]}, "highest_power_factor_over_relaxation_time_1e10_W_per_m_K2_s": {"300 K": 13, "600 K": 29, "900 K": 44}, "doping_at_that_power_factor_per_cm3": {"300 K": 2e+20, "600 K": 5e+20, "900 K": 7e+20}, "seebeck_coefficient_at_that_power_factor_microvolt_per_K": {"300 K": -142, "600 K": -156, "900 K": -166}, "gap_of_these_bands_eV": 3.55}, "ground_state": {"method": "r²SCAN", "program": "dft", "energy_above_hull_meV_per_atom": 39, "magnetic_order": "none"}, "notes_on_the_results": {"notes": ["The bands have a gap of 3.55 eV, against a gap of 3.78 eV without spin–orbit coupling.", "Within 0.3 eV of their bottom, the conduction bands have minima at Γ (one valley) and at the zone-boundary point k = (0.5, 0, 0) (one valley, 0.02 eV higher). Here k is in the reciprocal axes of the conventional cell. Valleys with a barrier of under 15 meV between them count as one. Where two bands cross, the interpolation can make the crossing look like a valley.", "The sums count the calculated bands' states within 1.2 eV of the band edges, with BoltzTraP2's limit on the Fermi function's argument (fd._FD_XMAX) set to 60. For the second set, our script finds the mean squared velocity at each energy in bins of 0.005 meV, on up to eight randomly shifted k-meshes.", "BoltzTraP2 interpolated the bands from 649 k-points that symmetry leaves distinct, and misses further points near the edges by about 1 meV. The crystal's lattice planes lie up to 8.4 Å apart, so each k-point near a band edge was put on a line of 16 across the zone, at right angles to those planes. As a check, the sums were repeated with lines of half as many, and with a Fourier series that is smoother from one line to the next, each time with other random shifts. That changes the given tables of Seebeck coefficients and conductivities by 5% or less, with a coefficient's size taken as at least 86 μV/K and at most 500. Any that it changes by over 5%, or doesn't give, is null, as is an axis's coefficient wherever its conductivity is. So is any mass or power factor that rests on one, or itself changes by over 10%, or whose best doping isn't settled."]}, "run_times": {"this_property": ["r²SCAN+SOC single point with band energies, 3 runs (24 atoms, 24 k-points): from 37 s (bands at 38 k-points) to 2.3 min (bands at 183 k-points) on 16 vCPUs (Intel Xeon), summing to 4.2 min.", "r²SCAN+SOC single point with band energies, 2 runs (24 atoms, 24 k-points): 2.4 min (bands at 167 k-points) and 3.1 min (bands at 168 k-points) on 16 vCPUs (Intel Xeon).", "BoltzTraP2, band interpolation and Boltzmann transport, 3 runs (24 atoms, 10 bands): from 18 s (649 irreducible k-points) to 25 s (452 irreducible k-points) on 4 vCPUs (Intel Xeon), summing to 64 s.", "BoltzTraP2, band interpolation and search for valleys (24 atoms, 10 bands, 320 irreducible k-points): 3 s on 4 vCPUs (AMD EPYC).", "Together these used 2.6 vCPU-hours."]}}